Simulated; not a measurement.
{"formula": "TlNdP2S7", "space_group": "P2_1/c", "property": "electric field gradients and quadrupole couplings", "method": {"name": "r²SCAN+rVV10", "program": "our DFT code", "known_error": "In our tests on 74 crystals, 83 quadrupole couplings of various elements lay typically 10% from the measured ones, and within 25% four times in five, though small ones can be far off."}, "notes": ["The gradients are for atoms at rest. Vzz is the tensor's principal value of largest size. A coupling is the size of eQVzz/h, for the isotope's tabulated quadrupole moment Q (Stone, IAEA, INDC(NDS)-0833, 2021). A site's number counts its element's sites in the structure's order.", "Spin–orbit coupling is left out, which can move the gradients at and beside Tl. In our tests it moved some heavy elements' by next to nothing, and Bi's in Bi₂Se₃ by over half.", "We haven't compared a gradient at Tl with measurement, so the known error doesn't cover it.", "Any hyperfine field from the 4f moments of Nd is left out.", "The remaining notes are on the crystal's structure and ground state.", "Nd is calculated as trivalent, with its 4f electrons held in the core, so their moment and levels are left out. Its PAW file is pslibrary's, regenerated with an added f projector that was set by agreement with VASP.", "The gap in r²SCAN+rVV10 is usually too narrow, but the 4f levels that are left out, above all Pr's and Tb's, can really lie inside a wide gap, and make the real one narrower still.", "The ground state's values with spin–orbit coupling are our DFT code's without it, plus the changes that VASP finds in r²SCAN, since our DFT code can't add it with our PAW files that hold 4f electrons in the core."], "caution": "Some of these results are doubtful; see the notes after them.", "values": {"sites": {"Tl": {"Vzz_1e21_V_per_m2": 2.91, "asymmetry": 0.91}, "Nd": {"Vzz_1e21_V_per_m2": null}, "P1": {"Vzz_1e21_V_per_m2": 3.22, "asymmetry": 0.55}, "P2": {"Vzz_1e21_V_per_m2": 2.53, "asymmetry": 0.24}, "S1": {"Vzz_1e21_V_per_m2": 17.5, "asymmetry": 0.07, "Vzz_axis": "towards a neighbouring P", "isotope": "33S", "quadrupole_coupling_size_MHz": 29.4, "highest_NQR_line_MHz": 14.7}, "S2": {"Vzz_1e21_V_per_m2": 17.4, "asymmetry": 0.05, "Vzz_axis": "towards a neighbouring P", "isotope": "33S", "quadrupole_coupling_size_MHz": 29.3, "highest_NQR_line_MHz": 14.6}, "S3": {"Vzz_1e21_V_per_m2": 17.3, "asymmetry": 0.15, "Vzz_axis": "towards a neighbouring P", "isotope": "33S", "quadrupole_coupling_size_MHz": 29.0, "highest_NQR_line_MHz": 14.6}, "S4": {"Vzz_1e21_V_per_m2": -20.6, "asymmetry": 0.61, "Vzz_axis": "at 89° to its shortest bond (to P)", "isotope": "33S", "quadrupole_coupling_size_MHz": 34.5, "highest_NQR_line_MHz": 18.3}, "S5": {"Vzz_1e21_V_per_m2": 17.7, "asymmetry": 0.23, "Vzz_axis": "towards a neighbouring P", "isotope": "33S", "quadrupole_coupling_size_MHz": 29.7, "highest_NQR_line_MHz": 15.0}, "S6": {"Vzz_1e21_V_per_m2": 16.8, "asymmetry": 0.17, "Vzz_axis": "towards a neighbouring P", "isotope": "33S", "quadrupole_coupling_size_MHz": 28.2, "highest_NQR_line_MHz": 14.2}, "S7": {"Vzz_1e21_V_per_m2": 17.7, "asymmetry": 0.07, "Vzz_axis": "towards a neighbouring P", "isotope": "33S", "quadrupole_coupling_size_MHz": 29.6, "highest_NQR_line_MHz": 14.8}}}, "structure": {"cell": {"a": 9.633, "b": 12.268, "c": 9.019, "beta": 90.37}, "sites": [["Tl", "4e", 0.1056, 0.1898, 0.1262], ["Nd", "4e", 0.3551, 0.643, 0.6075], ["P", "4e", 0.2213, 0.5991, 0.9768], ["P", "4e", 0.3124, 0.0384, 0.8003], ["S", "4e", 0.1228, 0.7048, 0.1115], ["S", "4e", 0.1249, 0.5544, 0.789], ["S", "4e", 0.1597, 0.523, 0.4278], ["S", "4e", 0.2476, 0.0569, 0.5764], ["S", "4e", 0.3503, 0.1959, 0.8547], ["S", "4e", 0.4093, 0.6652, 0.9285], ["S", "4e", 0.4819, 0.5596, 0.3181]], "relaxed_in": "r²SCAN+rVV10", "starting_structure": "a calculated one from the Materials Project"}, "ground_state": {"method": "r²SCAN+rVV10", "program": "our DFT code", "energy_above_hull_meV_per_atom": 0, "magnetic_order_without_4f_moments": "none"}, "notes_on_the_results": {"notes": ["In 10²¹ V/m², Vzz comes out as −6.78 (asymmetry 0.87) at Nd. That isn't given as a value, since the 4f electrons are frozen as a round shell, which leaves out their own gradient.", "By Löwdin's projections, S4's p orbital along the axis of Vzz holds 1.82 electrons, and the two across it 1.28 each on average; S5's p orbital along the axis of Vzz holds 1.18 electrons, and the two across it 1.69 each on average; S7's p orbital along the axis of Vzz holds 1.19 electrons, and the two across it 1.70 each on average. These counts move charge from anions to cations, so they compare only between sites with like neighbours, and to about 0.03 electron. In our tests such counts followed large changes of a gradient, but not always those of about 10%.", "Where the asymmetry is near 1, Vzz's sign and axis say little."]}, "run_times": {"this_property": ["Our DFT code, r²SCAN+rVV10 single point with electric field gradients (44 atoms, 36 k-points): 27 s on 16 vCPUs (AMD EPYC).", "Our DFT code, r²SCAN+rVV10 single point (44 atoms, 36 k-points): 39 s on 16 vCPUs (AMD EPYC).", "Together these used 18 vCPU-minutes."]}}